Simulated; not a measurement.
{"formula": "Y3Mg2Ir2PdZn", "space_group": "Amm2", "property": "surface energy and work function", "of": {"face": "(0 0 1)", "terminations": ["half a plane of Zn, with 2 Mg at 0.90 Å beneath it as cut", "half a plane of Zn, with 2 Y at 0.30 Å beneath it as cut"]}, "method": {"name": "r²SCAN on a slab", "program": "dft", "known_error": "In our r²SCAN tests, work functions were 0.2 eV too low on average and up to 0.7 (37 faces of 16 crystals), and five elements' mean surface energies within 21% of measurement; compounds' are untested."}, "notes": ["The surface stress is rough: in our test on one face of a metal, it went from 0.8 to 1.9 N/m with the mesh and the thickness.", "The cut leaves half of one plane on each side, and a face that ends in a whole plane can have very different values.", "The slab's two sides differ, so its energy and stress are their means, and any pair of numbers is in the order of the terminations.", "The slab is bare and stoichiometric. A learned potential (PET-OMat) chose its cut and starting positions, from which r²SCAN relaxed it, with its middle held. A reconstruction may have been missed, and no other thickness was tried.", "The values leave out spin–orbit coupling."], "structure": {"cell": {"a": 3.953, "b": 12.596, "c": 7.287}, "sites": [["Y", "2a", 0, 0, 0], ["Y", "4d", 0, 0.2029, 0.3594], ["Mg", "4e", 0.5, 0.1221, 0.6949], ["Ir", "4e", 0.5, 0.1672, 0.0699], ["Pd", "2a", 0, 0, 0.5613], ["Zn", "2b", 0.5, 0, 0.3181]], "relaxed_in": "r²SCAN", "starting_structure": "a calculated one from the Open Quantum Materials Database", "slab": {"atoms": 54, "thickness_A": 10.9, "surface_cell": {"a": 7.91, "b": 12.6, "gamma": 90.0}}}, "values": {"mean_surface_energy_J_per_m2": 1.24, "work_function_eV": [3.66, 2.82], "mean_tensile_surface_stress_averaged_over_directions_N_per_m": 1.5, "outer_atoms_move_out_from_slab_middle_A": [{"Zn": -0.24}, {"Zn": -0.26}]}, "ground_state": {"method": "r²SCAN", "program": "dft", "energy_above_hull_meV_per_atom": 3, "magnetic_order": "none"}, "notes_on_the_results": {"notes": ["The cut breaks 16.1 Y–Mg (3.19 to 3.35 Å), 8.0 Y–Ir (2.93 Å), 6.0 Y–Zn (3.05 to 3.24 Å), 4.0 Mg–Ir (2.79 Å), 4.0 Y–Y (3.66 Å), 2.0 Ir–Zn (2.78 Å), 2.0 Mg–Zn (3.15 Å), 2.0 Pd–Zn (2.65 Å) and 2.0 Y–Pd (3.20 Å) bonds per nm², for the two new faces together.", "Another cut of this face gives 1.21 J/m², as the mean of its two sides."]}, "run_times": {"this_property": ["The learned potential PET-OMat, first guess at the structure, which DFT may not use (9 atoms): 9 s on 4 vCPUs (AMD EPYC).", "The learned potential PET-OMat, screening and relaxations of candidate slabs, 4 runs (at most 112 atoms): from 39 s (1 face) to 2.8 min (12 faces) on 16 vCPUs (AMD EPYC), summing to 5.5 min.", "r²SCAN relaxation in a fixed cell, 5 runs (cell with vacuum): from 34 s (18 atoms, 50 k-points, 4 steps) to 2.2 min (36 atoms, 30 k-points, 4 steps) on 16 vCPUs (Intel Xeon), summing to 6.7 min.", "r²SCAN single point, 10 runs: from 20 s (18 atoms, 112 k-points, cell with vacuum) to 2.5 min (54 atoms, 35 k-points, cell with vacuum) on 16 vCPUs, summing to 12 min.", "Together these used 6.4 vCPU-hours.", "These runs were for 5 cuts of its faces together."]}}